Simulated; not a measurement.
{"formula": "C10H5Ag2N3O4", "space_group": "Cc", "property": "Bader charges", "method": {"name": "r²SCAN+rVV10, with Bader's analysis of the density", "program": "our DFT code", "known_error": "In our tests on over 100 crystals, our DFT code's and VASP's mean charges of an element differed by 0.01 e in the median, and by about 0.3 e at most, in perchlorates, where our DFT code's match a calculation with all the electrons."}, "notes": ["Sites are numbered by element in the order of the structure's list, and are given only where an element's atoms differ by 0.05 e or more.", "A Bader charge is not an oxidation state: in a salt it's usually smaller, and in an alloy it also counts how the atoms share the space.", "Our own script averages the atoms' charges, and gives any maximum of the density on a bond between two like atoms of a non-metal or metalloid to those atoms.", "The remaining notes are on the crystal's structure and ground state.", "r²SCAN+rVV10 puts Cu's and Ag's filled d levels too high, so such a compound's gap is typically 0.6 to 1.1 eV too narrow, and can close."], "caution": "The crystal's structure or ground state is in some doubt; see the notes after the results.", "values": {"mean_charges_e": {"Ag": 0.62, "C": 0.65, "O": -1.24, "N": -1.27, "H": 0.21}, "charges_of_unlike_sites_e": {"C1": -0.02, "C2": 1.08, "C3": 0.54, "C4": 1.73, "C5": 1.71, "C6": 0.47, "C7": -0.01, "C8": 0.43, "C9": 0.0, "C10": 0.54, "H1": 0.11, "H2": 0.1, "H3": 0.08, "H4": 0.09, "H5": 0.66}, "mean_basin_volumes_Å3": {"Ag": 22.6, "C": 8.2, "O": 15.6, "N": 12.7, "H": 5.0}}, "structure": {"cell": {"a": 5.039, "b": 19.83, "c": 10.337, "beta": 98.32}, "sites": [["Ag", "4a", 0, 0.0883, 0], ["Ag", "4a", 0.128, 0.275, 0.6564], ["C", "4a", 0.0466, 0.4564, 0.2461], ["C", "4a", 0.0533, 0.3338, 0.3019], ["C", "4a", 0.0624, 0.056, 0.5939], ["C", "4a", 0.1127, 0.248, 0.9904], ["C", "4a", 0.1331, 0.1554, 0.3214], ["C", "4a", 0.16, 0.2292, 0.3374], ["C", "4a", 0.1694, 0.1113, 0.6637], ["C", "4a", 0.3569, 0.2698, 0.4088], ["C", "4a", 0.421, 0.1067, 0.7401], ["C", "4a", 0.4247, 0.0098, 0.1749], ["O", "4a", 0.1791, 0.309, 1.0032], ["O", "4a", 0.2535, 0.1992, 0.0421], ["O", "4a", 0.3329, 0.1179, 0.3755], ["O", "4a", 0.4324, 0.3699, 0.7578], ["N", "4a", 0.1865, 0.004, 0.0982], ["N", "4a", 0.2846, 0.3354, 0.3854], ["N", "4a", 0.4715, 0.2297, 0.7722], ["H", "4a", 0.0216, 0.4413, 0.6785], ["H", "4a", 0.0557, 0.1578, 0.6539], ["H", "4a", 0.2426, 0.4642, 0.303], ["H", "4a", 0.372, 0.4401, 0.0306], ["H", "4a", 0.4823, 0.1472, 0.4282]], "relaxed_in": "r²SCAN+rVV10", "starting_structure": "a measured one from the Crystallography Open Database"}, "ground_state": {"method": "r²SCAN+rVV10", "program": "our DFT code", "energy_above_hull_meV_per_atom": 222, "magnetic_order": "none"}, "notes_on_the_results": {"notes": ["The remaining notes are on the crystal's structure and ground state.", "Its volume ends 6% smaller than in the measured structure from which it began."]}, "run_times": {"this_property": ["Our DFT code, r²SCAN+rVV10 single point with Bader charges (48 atoms, 81 k-points): 40 s on 16 vCPUs (AMD EPYC)."]}}